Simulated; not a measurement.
{"formula": "Ba2Bi", "space_group": "I4/mmm", "property": "electron–phonon coupling and superconductivity", "method": {"name": "Harmonic phonons and their coupling to the electrons by linear response in PBEsol, with spin–orbit coupling, and then the isotropic Eliashberg equations, with an assumed μ* of 0.13, the conventional value (arXiv:cond-mat/9604124), which we take at the phonons' root mean square energy", "program": "dft", "known_error": "In our tests on 11 heavy superconductors it gave 0.4 to 3.4 times the measured transition temperatures, and typically 0.8 times."}, "notes": ["The mesh of phonons stands for a supercell 15 Å wide. The electrons' smearing of 0.4 eV, with which the phonons were calculated, can hide a weak charge-density wave. For the sums over the Fermi surface, the phonons and their coupling were interpolated onto a much denser mesh.", "Our own script gets the gap at 0 K, which is Δ and not 2Δ, from the isotropic transition by Mitrović's fit, the coherence length from that gap, and the penetration depth from λ and the plasma energy, as means over directions for a crystal without defects.", "It's in PBEsol since we don't run r²SCAN's linear response with spin–orbit coupling."], "caution": "Some of these results are doubtful; see the notes after them.", "structure": {"cell": {"a": 5.266, "c": 19.185}, "sites": [["Ba", "4c", 0, 0.5, 0], ["Ba", "4e", 0, 0, 0.1796], ["Bi", "4e", 0, 0, 0.3656]], "relaxed_in": "r²SCAN+rVV10", "starting_structure": "a calculated one from the Materials Project"}, "values": {"electron_phonon_coupling_lambda": 0.52, "lambda_by_the_element_that_moves": {"Ba": 0.4, "Bi": 0.13}, "three_lowest_branches_share_of_lambda_percent": 42, "most_strongly_coupled_share_of_the_zone_that_gives_half_of_lambda_percent": 29, "superconducting_temperature_K": 0.53, "superconducting_temperature_at_other_mu_star_K": {"0.10": 0.87, "0.16": 0.29}, "superconducting_temperature_anisotropic_K": 0.69, "superconducting_temperature_by_mcmillans_formula_K": 0.59, "superconducting_temperature_by_allen_and_dynes_formula_K": 0.6, "superconducting_gap_meV": 0.081, "london_penetration_depth_nm": 130, "coherence_length_nm": 480, "sommerfeld_coefficient_with_phonon_enhancement_mJ_per_K2_per_mol_of_formula_units": 7.2, "states_of_both_spins_at_fermi_level_per_eV_per_atom": 0.67, "plasma_energy_eV": 1.8, "root_mean_square_fermi_speed_1e6_m_per_s": 0.29, "coupling_weighted_logarithmic_mean_phonon_energy_meV": 5.5, "coupling_weighted_root_mean_square_phonon_energy_meV": 6.3, "lambda_times_mean_square_phonon_energy_meV2": 21, "phonon_energy_below_which_half_of_lambda_lies_meV": 4.9, "highest_phonon_energy_meV": 12}, "ground_state": {"method": "r²SCAN+rVV10", "program": "dft", "energy_above_hull_meV_per_atom": 20, "magnetic_order": "none"}, "notes_on_the_results": {"notes": ["The values aren't for the structure given, but for the one to which it relaxes again in PBEsol without dispersion forces or spin–orbit coupling, where its volume is 3.1% smaller.", "The anisotropic transition temperature is from equations that let the gap vary over the Fermi surface, and follow the density of states away from the Fermi level. At a quarter of that temperature, the middle 90% of the states at the Fermi level have gaps of 0.029 to 0.129 meV, a spread of 112% of their mean. With a transition under 1 K, that spread is unsure, and isn't among the values.", "With an eighth of the points on the mesh for the Fermi surface, λ comes out within 1%, and the transition within 0.1 K. The density of states on the mesh for the Fermi surface is 5% below the converged one, so λ is probably about as much too low. The figure that is given for the states at the Fermi level is the converged one, and not the mesh's. The phonons' own mesh wasn't refined. The phonons were calculated directly at none of the wavevectors that would double the primitive cell, so an instability there could be missed."]}, "run_times": {"this_property": ["PBEsol single point (6 atoms, 36 k-points): 5 s on 4 vCPUs (AMD EPYC).", "PBEsol relaxation, 2 runs (6 atoms): 10 s (147 k-points, 5 steps) and 16 s (392 k-points, 4 steps) on 4 vCPUs (AMD EPYC).", "PBEsol+SOC DFPT electron–phonon coupling with its ground state, Boltzmann resistivity and Eliashberg equations (6 atoms, 72 k-points, 9-point q-mesh, 1,944-point fine k- and q-mesh): 37 min on 60 vCPUs (Intel Xeon).", "Together these used 37 vCPU-hours."]}}